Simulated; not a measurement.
{"formula": "Pt2AuZn4", "space_group": "Cmmm", "property": "surface energy and work function", "of": {"face": "(1 1 0)", "terminations": ["Zn, with Zn at 1.07 Å and Pt at 1.24 Å beneath it as cut", "Zn, with Pt at 0.17 Å beneath it as cut"]}, "method": {"name": "r²SCAN on a slab", "program": "dft", "known_error": "In our r²SCAN tests, work functions were 0.2 eV too low on average and up to 0.7 (37 faces of 16 crystals), and five elements' mean surface energies within 21% of measurement; compounds' are untested."}, "notes": ["The surface stress is rough: in our test on one face of a metal, it went from 0.8 to 1.9 N/m with the mesh and the thickness.", "The slab's two sides differ, so its energy and stress are their means, and any pair of numbers is in the order of the terminations.", "The slab is bare and stoichiometric. A learned potential (PET-OMat) chose its cut and starting positions, from which r²SCAN relaxed it, with its middle held. A reconstruction may have been missed, and no other thickness was tried.", "The values leave out spin–orbit coupling."], "structure": {"cell": {"a": 5.696, "b": 8.853, "c": 4.392}, "sites": [["Pt", "4i", 0, 0.2594, 0], ["Au", "2c", 0.5, 0, 0.5], ["Zn", "4f", 0.25, 0.25, 0.5], ["Zn", "4g", 0.223, 0, 0]], "relaxed_in": "r²SCAN", "starting_structure": "a calculated one from the Alexandria database", "slab": {"atoms": 21, "thickness_A": 14.4, "surface_cell": {"a": 4.39, "b": 5.26, "gamma": 90.0}}}, "values": {"mean_surface_energy_J_per_m2": 1.27, "work_function_eV": [4.06, 4.67], "mean_tensile_surface_stress_averaged_over_directions_N_per_m": 1.8, "outer_atoms_move_out_from_slab_middle_A": [{"Zn": -0.09}, {"Zn": -0.03}]}, "ground_state": {"method": "r²SCAN", "program": "dft", "energy_above_hull_meV_per_atom": 13, "magnetic_order": "none"}, "notes_on_the_results": {"notes": ["The cut breaks 17.3 Pt–Zn (2.62 Å), 17.3 Zn–Zn (2.54 to 3.12 Å), 4.3 Au–Zn (2.63 Å) and 4.3 Pt–Pt (2.85 Å) bonds per nm², for the two new faces together.", "Another cut of this face gives 1.3 J/m²."]}, "run_times": {"this_property": ["The learned potential PET-OMat, first guess at the structure, which DFT may not use (7 atoms): 7 s on 4 vCPUs (AMD EPYC).", "The learned potential PET-OMat, screening and relaxations of candidate slabs, 3 runs (at most 112 atoms): from 58 s (1 face) to 5.2 min (12 faces) on 16 vCPUs (AMD EPYC), summing to 7.5 min.", "r²SCAN relaxation in a fixed cell, 5 runs (cell with vacuum): from 30 s (28 atoms, 49 k-points, 4 steps) to 75 s (56 atoms, 36 k-points, 5 steps) on 16 vCPUs, summing to 4.0 min.", "r²SCAN single point, 10 runs: from 11 s (7 atoms, 1,815 k-points) to 64 s (28 atoms, 130 k-points, cell with vacuum) on 16 vCPUs, summing to 5.7 min.", "Together these used 4.6 vCPU-hours.", "These runs were for 5 cuts of its faces together."]}}